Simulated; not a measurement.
{"material": "amorphous Y₇₀Zr₁₉Si₁₁ oxide", "family": "amorphous high-κ oxides", "design": {"base": "Y", "second": "Si", "second_percent": 11, "third": "Zr", "third_percent": 19, "fourth": null, "fourth_percent": 0, "nitrogen": 0}, "nominal_atomic_percent": {"O": 62.26, "Si": 4.15, "Y": 26.42, "Zr": 7.17}, "method": "One cell of this glass, which learned potentials quenched from the melt and DFT then relaxed. One cell's values scatter about the glass's. Springs kept the hot anions from pairing. So fast a quench leaves more disorder than a real glass has, and the composition may really crystallise or unmix. VASP then calculated the cells in r²SCAN+rVV10 at one k-point, without spin. A cell counts as relaxed if no force is over 0.15 eV/Å. A learned potential proposes how the ions follow a strain or a field, and directions in which it slides are pinned. That can leave one cell's modulus a fifth too high. The moduli are Voigt's averages, an upper bound. Neighbours are counted within 1.32 times the cation's usual distance to its three nearest anions, and their means are over the cations. The mean bond length averages each kind of bond's median. The formation energy is from the elements' crystals and molecules, whose runs had their own cutoff and k-meshes, with no correction. The electrons' responses are plain r²SCAN's. The spectrum is of independent electrons on a finer mesh, with the empty bands raised by HSE06's shift. Tauc's line is fitted where α is 30,000 to 200,000 per cm, and no gap is given where it ends well below the cells' lowest transitions. The index is at 633 nm, from ε∞ in a finite field, with that spectrum's dispersion.", "check_against_measurements": {"summary": "Against measurements on dense films and bulk glasses of oxides and oxynitrides, this method's mean error, and its root-mean-square error in a change, were: density 1% low and 5% (45 cases); Young's modulus 18% low and 21% (29 cases); index 1% high and 3% (34 cases); dielectric constant κ 3% low and 37% (76 cases); Tauc gap 13% low and 23% (31 cases, and 1 with no value). Over amorphous materials of all sorts, they were 1% high and 2% for 50 bond lengths, and 1% high and 13% for 53 coordination numbers. No formation energy or thermal conductivity was compared.", "properties": {"density": {"bar": "met", "least_change_taken_as_resolved": "12%"}, "Young's modulus": {"bar": "missed, with an error in a change of 21% (23% among films), against a bar of 11% and 64% for predicting no change", "least_change_taken_as_resolved": "26%"}, "refractive index": {"bar": "missed, with an error in a change of 4.1% among films, against a bar of 3.5% and 19% for predicting no change", "least_change_taken_as_resolved": "7%"}, "dielectric constant κ": {"bar": "missed, with an error in a change of 37% (45% among films), against a bar of 15% and 90% for predicting no change", "least_change_taken_as_resolved": "57%"}, "Tauc gap": {"bar": "missed, with an error in a change of 23%, against a bar of 9% and 39% for predicting no change", "least_change_taken_as_resolved": "26%"}, "mean bond length": {"bar": "missed, with an error in a change of 2.7% among films, against a bar of 2% and 22% for predicting no change", "least_change_taken_as_resolved": "4%"}, "mean coordination number": {"bar": "missed, with an error in a change of 13% (15% among films), against a bar of 10% and 69% for predicting no change", "least_change_taken_as_resolved": "17%"}}}, "atoms_in_the_cell": {"O": 61, "Si": 4, "Y": 26, "Zr": 7}, "density_g_per_cm3": 5.065, "youngs_modulus_gpa": 131.083, "mean_coordination": 6.135, "mean_bond_length_angstrom": 2.228, "formation_energy_ev_per_atom": -3.74, "bulk_modulus_gpa": 112.973, "shear_modulus_gpa": 50.161, "failures": [], "structure_from_the_learned_potential": {"cubic_cell_side_angstrom": 10.992, "positions_angstrom": {"O": [[9.275, 7.184, 8.297], [7.657, 3.645, 5.574], [1.319, 1.746, 1.641], [0.587, 8.853, 8.013], [5.65, 6.983, 2.467], [2.49, 10.52, 8.678], [4.455, 7.894, 7.632], [4.316, 2.638, 4.636], [2.288, 7.223, 1.222], [2.477, 7.099, 9.183], [7.63, 4.986, 3.108], [4.705, 5.708, 4.725], [2.907, 8.274, 3.984], [5.265, 2.924, 7.537], [4.121, 1.122, 1.725], [5.764, 7.621, 9.982], [10.074, 4.34, 3.005], [10.702, 1.828, 10.196], [10.809, 7.652, 2.711], [2.015, 4.03, 0.524], [2.046, 9.774, 6.091], [5.084, 2.071, 10.249], [1.174, 9.869, 2.716], [9.531, 2.855, 7.323], [4.423, 4.441, 1.459], [2.27, 4.509, 3.882], [0.407, 0.528, 7.479], [10.829, 7.571, 10.568], [5.997, 4.71, 9.981], [4.03, 5.336, 8.07], [7.32, 0.839, 10.122], [7.429, 1.136, 7.469], [0.097, 4.893, 9.148], [9.651, 1.588, 2.045], [8.452, 3.697, 10.867], [9.064, 9.849, 7.576], [6.763, 2.388, 1.861], [7.803, 0.972, 4.622], [9.697, 5.238, 6.113], [2.42, 6.692, 6.494], [1.27, 4.393, 6.738], [7.505, 10.422, 1.684], [8.12, 9.366, 10.033], [6.769, 9.487, 6.315], [8.089, 6.526, 0.853], [2.43, 9.773, 0.398], [2.557, 2.16, 6.493], [5.075, 9.844, 0.676], [7.908, 4.705, 8.086], [5.234, 9.842, 3.819], [6.95, 6.629, 6.226], [10.435, 2.2, 4.766], [2.48, 2.336, 9.358], [10.785, 10.125, 10.89], [10.787, 7.473, 5.54], [5.181, 10.425, 8.717], [10.489, 5.441, 0.823], [10.35, 10.192, 4.771], [8.053, 7.761, 3.912], [4.391, 0.448, 6.026], [2.488, 0.895, 4.024]], "Si": [[1.366, 10.198, 7.525], [3.331, 1.457, 5.262], [3.29, 6.789, 7.82], [8.684, 4.147, 6.75]], "Y": [[3.969, 8.98, 9.856], [3.41, 4.388, 5.988], [6.735, 8.361, 0.757], [3.93, 3.905, 10.209], [9.046, 0.413, 0.31], [6.593, 4.59, 1.132], [1.544, 0.709, 10.664], [7.062, 2.829, 9.166], [1.362, 5.894, 10.732], [3.518, 10.114, 2.432], [0.278, 0.776, 3.351], [9.154, 5.587, 10.003], [8.404, 2.781, 3.417], [3.541, 6.316, 2.89], [6.122, 6.226, 8.315], [0.627, 2.816, 8.194], [8.659, 7.996, 6.192], [6.205, 1.983, 5.812], [4.005, 1.247, 8.237], [3.081, 2.923, 2.409], [7.334, 9.984, 3.849], [0.283, 4.177, 4.807], [10.74, 3.248, 0.889], [9.477, 0.757, 6.297], [0.358, 6.363, 7.37], [4.378, 9.202, 5.736]], "Zr": [[9.951, 8.884, 9.261], [0.828, 8.649, 1.102], [0.884, 8.744, 4.526], [7.13, 10.353, 8.328], [5.872, 0.875, 0.793], [9.428, 6.192, 2.377], [6.568, 6.272, 4.234]]}}, "structure_relaxed_by_dft": {"cubic_cell_side_angstrom": 10.98, "positions_angstrom": {"O": [[9.251, 7.175, 8.29], [7.643, 3.638, 5.568], [1.318, 1.746, 1.644], [0.574, 8.835, 8.005], [5.645, 6.973, 2.459], [2.493, 10.503, 8.665], [4.457, 7.898, 7.624], [4.305, 2.622, 4.618], [2.29, 7.222, 1.227], [2.474, 7.102, 9.175], [7.625, 4.974, 3.103], [4.707, 5.697, 4.73], [2.92, 8.267, 3.987], [5.229, 2.947, 7.497], [4.104, 1.121, 1.695], [5.772, 7.616, 9.97], [10.074, 4.338, 3.012], [10.689, 1.826, 10.188], [10.809, 7.642, 2.71], [2.018, 4.022, 0.52], [2.036, 9.765, 6.078], [5.084, 2.067, 10.223], [1.178, 9.854, 2.715], [9.518, 2.85, 7.319], [4.42, 4.446, 1.463], [2.277, 4.503, 3.881], [0.399, 0.522, 7.482], [10.812, 7.553, 10.55], [5.99, 4.71, 9.969], [4.022, 5.343, 8.063], [7.306, 0.834, 10.1], [7.402, 1.145, 7.465], [0.091, 4.889, 9.143], [9.65, 1.587, 2.05], [8.436, 3.687, 10.864], [9.052, 9.844, 7.58], [6.76, 2.378, 1.853], [7.803, 0.974, 4.618], [9.689, 5.229, 6.112], [2.413, 6.704, 6.474], [1.282, 4.395, 6.743], [7.491, 10.422, 1.682], [8.103, 9.368, 10.035], [6.775, 9.483, 6.296], [8.082, 6.524, 0.854], [2.421, 9.767, 0.388], [2.54, 2.15, 6.477], [5.064, 9.827, 0.678], [7.896, 4.701, 8.081], [5.242, 9.84, 3.802], [6.946, 6.628, 6.213], [10.43, 2.2, 4.767], [2.477, 2.337, 9.347], [10.765, 10.118, 10.882], [10.774, 7.453, 5.533], [5.175, 10.415, 8.711], [10.479, 5.437, 0.832], [10.321, 10.167, 4.77], [8.059, 7.742, 3.891], [4.384, 0.436, 6.024], [2.489, 0.867, 4.011]], "Si": [[1.358, 10.179, 7.518], [3.321, 1.44, 5.253], [3.283, 6.798, 7.804], [8.67, 4.142, 6.744]], "Y": [[3.966, 8.966, 9.844], [3.43, 4.367, 6.001], [6.729, 8.353, 0.772], [3.926, 3.902, 10.195], [9.039, 0.443, 0.304], [6.585, 4.594, 1.131], [1.549, 0.718, 10.656], [7.053, 2.83, 9.158], [1.359, 5.893, 10.727], [3.514, 10.101, 2.425], [0.279, 0.77, 3.354], [9.142, 5.589, 9.998], [8.404, 2.78, 3.419], [3.535, 6.303, 2.89], [6.121, 6.224, 8.298], [0.626, 2.812, 8.181], [8.66, 7.988, 6.181], [6.189, 1.972, 5.794], [4.0, 1.245, 8.226], [3.086, 2.924, 2.408], [7.345, 9.973, 3.856], [0.295, 4.178, 4.811], [10.738, 3.252, 0.894], [9.458, 0.754, 6.295], [0.361, 6.354, 7.369], [4.368, 9.176, 5.713]], "Zr": [[9.927, 8.876, 9.262], [0.823, 8.65, 1.093], [0.886, 8.724, 4.52], [7.122, 10.341, 8.33], [5.872, 0.861, 0.793], [9.412, 6.193, 2.393], [6.562, 6.263, 4.229]]}}, "run_times": ["melt and quench on the learned potential PET-MAD-S 1.6 (with VASP's single points, to correct its pressure), 6 runs (98 atoms): 5,315 to 9,457 s each on 4 vCPUs (AMD EPYC).", "r²SCAN+rVV10 relaxation in VASP, 6 runs (98 atoms): 320 to 702 s each on 16 vCPUs (AMD EPYC, Intel Xeon).", "r²SCAN response to a field in VASP, 4 runs (98 atoms): 1,148 to 1,652 s each on 16 vCPUs (AMD EPYC, Intel Xeon).", "r²SCAN+rVV10 force constants in VASP, 4 runs (98 atoms): 490 to 1,071 s each on 16 vCPUs (AMD EPYC, Intel Xeon).", "r²SCAN+rVV10 elastic constants in VASP, 6 runs (98 atoms): 664 to 1,392 s each on 16 vCPUs (AMD EPYC, Intel Xeon).", "HSE06 levels in VASP, 4 runs (98 atoms): 187 to 355 s each on 16 vCPUs (AMD EPYC).", "r²SCAN optical spectrum in VASP, 4 runs (98 atoms): 501 to 692 s each on 16 vCPUs (AMD EPYC, Intel Xeon)."]}